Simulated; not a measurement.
{"property": "binding of a point defect to a dislocation", "host": "Si", "host_structure": "diamond-cubic", "dislocation": "perfect screw dislocation", "burgers_vector": "1/2⟨110⟩, 3.85 Å long", "line": "⟨110⟩", "form": "glide set, reconstructed with a double period, which in r²SCAN lies 0.08 eV/Å above the lowest form found", "defect": "Mo in place of Si", "series": ["Substitutes for Si, and its vacancy, at the perfect screw dislocation (glide set) in Si, by defect", "Mo in place of Si at the dislocations of Si, by dislocation", "Substitutional Mo at the perfect screw dislocation (glide set) in diamond-cubic elements, by host"], "definition": "The defect's energy in the perfect crystal less that at its best place found at the core, each over the same cell without it, so that a positive value means attraction. The defect is defined by the atoms added and removed, and may take any shape. The main value has the Fermi level at the middle of each method's own gap, and on each side the charge that HSE06 makes stable there, among those found. The cores' own bands keep their filling.", "cell": "A periodic cell of 576 atoms, 15.4 Å long along the line, has two straight dislocations of opposite sign. Each lies 19 Å from the nearest other, and the cell was strained to cancel its mean stress, except along the line. They were begun undissociated, and the cell is too small for widely split partials. One dislocation takes the defect.", "method": "Plane-wave PAW DFT in our DFT code, at 0 K, with no vibrations or spin–orbit coupling. Every run has a cutoff of 330 eV (the middle of its fade, and below the program's default for many elements) and Gaussian smearing of 0.01 eV. r²SCAN relaxed the structures, at its own lattice. The values in HSE06 and a dielectric-dependent r²SCAN hybrid (8.5% exact exchange, which is 1/ε∞ in r²SCAN) are single points on those. Each supercell's energy follows our DFT code's search for lower electronic states, magnetic ones included. The reference is a perfect supercell of 576 atoms with the same length along the line. Forces are under 0.02 eV/Å, at the k-point (¼, ¼, ¼). Charged cells have Kumagai and Oba's correction, with r²SCAN's static permittivity (a mean of 11.7), and the two cells are aligned by the potential at the atoms farthest from the cores. A charge counts only where our own test finds its carriers bound to the defect, and not spread through the cell or along a core. A carrier that only a hybrid's own relaxation would trap is missed.", "search": "At the core the learned potential PET-MAD made 63 relaxations, from unlike sites and from random leaps. At each charge of the main search another learned potential relaxed 43 starts. DFT relaxed 20 structures: the lowest of those and some sites picked for their strain or bonding, and at other charges its own lowest and some with a bond opened. The perfect crystal was searched likewise, with 10 in DFT.", "known_errors": "This kind of calculation missed its small check against measurements. In Si, r²SCAN binds neutral O 44% and neutral B 90% more strongly than measured, and neutral Au 53% more weakly, though measurements average over sites. A weaker check of sites, mostly against images of nitride alloys, passed with 9 of 10: in eight cases in GaN, AlN and diamond (four from one experiment) r²SCAN puts the solute on the observed side of the core, as its size alone would, and in GaN it picks the dislocation that gathers more Al, but not the one that gathers more Mg. Binding energies in other hosts, and the charge levels, are unchecked. In 15 repeats, a cell with 1.8 times the atoms changed r²SCAN's binding by 0.025 eV (3%) on average, and by up to 0.08 eV (20%) for a charged dopant in GaAs. In 5, a longer line changed it by 0.016 eV (1%) on average. In 29 random cases, two searches from different seeds, one twice as wide and neither with exchanges of atoms, gave main values within 0.05 eV in 25. For a vacancy and an interstitial in SiC they differed by 0.6 and 0.7 eV (19 and 66%). In 6 cases the energy at some charge differed by over 0.1 eV, so the other charges and the levels are less sure. On 67 bindings in 14 semiconductors, r²SCAN in VASP differed by 0.024 eV (2%) on average, and at most by 0.18 eV (43%), for Cu in InP. That leaves out five in which VASP ended in another spin state, and those in which it gave no value. In 58 tests of r²SCAN, PBEsol and RPBE on small cells, these settings gave forces within 0.5% of those at 600 eV with the default cores.", "charge": {"at_the_core": 0, "in_the_perfect_crystal": 0}, "binding_energy_eV": {"r²SCAN": 1.03, "HSE06": 1.21, "dielectric-dependent r²SCAN hybrid": 1.05}, "agreement": "All find attraction. They span 0.18 eV, or 16% of their mean size.", "by_charge": {"+2": {"r²SCAN at the core": "leaves holes in a band", "r²SCAN in the perfect crystal": "9 Si at 2.39–2.85 Å, 0.0 μB, and metastable, as freeing carriers to a band gains 1.03 eV"}, "+1": {"r²SCAN at the core": "not calculated", "r²SCAN in the perfect crystal": "9 Si at 2.39–2.87 Å, 1.0 μB, and metastable, as freeing carriers to a band gains 0.83 eV"}, "0": {"r²SCAN at the core": "6 Si at 2.40–2.84 Å, 2.0 μB", "r²SCAN in the perfect crystal": "4 Si at 2.45 Å, 2.0 μB", "binding_eV": {"r²SCAN": 1.03, "HSE06": 1.21}}, "−1": {"r²SCAN at the core": "6 Si at 2.38–2.77 Å, 1.0 μB", "r²SCAN in the perfect crystal": "4 Si at 2.41–2.42 Å, 1.0 μB", "binding_eV": {"r²SCAN": 1.33, "HSE06": 1.54}}, "−2": {"r²SCAN at the core": "7 Si at 2.34–2.78 Å, 0.0 μB, but not stable while the clean core is neutral, so the core itself may hold these carriers", "r²SCAN in the perfect crystal": "4 Si at 2.38–2.39 Å, 0.0 μB, and metastable, as freeing carriers to a band gains 0.28 eV"}}, "charge_levels": {"about": "Transitions between the charges that count, in eV above the perfect crystal's valence edge, so with no shallow, hydrogen-like ones. HSE06 has only the charges that r²SCAN makes stable in or near its gap, at the core or in the crystal. The core's are given only within the window in which the clean core stays neutral, as judged by the clean array's bands and by opening a bond to trap two carriers.", "r²SCAN": {"crystal's_gap": 0.77, "in_the_perfect_crystal": "none found", "window": [0.21, 0.57], "at_the_core": {"0/−1": 0.52}, "binding_eV_with_the_Fermi_level_at_the_window's_ends": [1.03, 1.09]}, "HSE06": {"crystal's_gap": 1.15, "in_the_perfect_crystal": {"0/−1": 1.12}, "window": [0.22, 0.95], "at_the_core": {"0/−1": 0.79}, "binding_eV_with_the_Fermi_level_at_the_window's_ends": [1.21, 1.37]}}, "by_place": {"about": "r²SCAN's binding at each unlike place that it relaxed, with the charge 0 there and in the perfect crystal.", "columns": ["x from the core's middle (Å)", "y", "the clean site's volume (% over the crystal's)", "nearest atoms", "binding (eV)"], "rows": [[0.7, -1.2, 4.7, "6 Si at 2.40–2.84 Å", 1.03], [2.9, 2.1, 1.9, "5 Si at 2.44–2.69 Å", 0.92], [1.2, 1.8, 1.9, "6 Si at 2.37–2.85 Å, with 0 μB, for 2 in the crystal", 0.91], [1.0, 3.5, 1.9, "5 Si at 2.44–2.69 Å", 0.9], [-1.1, -1.2, 4.7, "6 Si at 2.38–2.80 Å, with 0 μB, for 2 in the crystal", 0.7], [1.1, 0.4, 4.7, "5 Si at 2.33–2.74 Å, with 0 μB, for 2 in the crystal", 0.62], [0.1, -3.0, 4.9, "6 Si at 2.44–2.97 Å", 0.54], [-3.3, 0.1, -3.7, "7 Si at 2.37–2.84 Å, with 0 μB, for 2 in the crystal", 0.51], [-9.4, -9.8, 0.1, "4 Si at 2.45 Å", 0.03, "between the dislocations"]]}, "structures_in_r²SCAN": {"about": "Of the main states. Atoms are given in Å from the guest, with z along the line, and at the core y normal to {111}. The crystal's nearest neighbours are 2.36 Å apart. A Löwdin charge depends on its basis, and suits only a comparison of the two places.", "clean_core": {"period_ang": 7.7, "in_7.70_ang_of_line": {"rings_of_3_4_5_or_7_atoms": {"5": 4, "7": 8}, "atoms_without_their_four_usual_neighbours": {}}, "shortest_and_longest_bonds_ang": {"Si–Si": [2.29, 2.52]}, "least_and_greatest_bond_angle_deg": [92, 126]}, "at_the_core": {"ang_from_the_core's_middle": 1.4, "clean_site's_Voronoi_volume_percent_over_the_crystal's": 4.7, "clean_site's_neighbours": {"Si": 4}, "electron's_potential_energy_at_the_clean_site_over_the_far_atoms'_eV": -0.16, "nearest_atoms": "6 Si at 2.40–2.84 Å", "ang_off_its_site": 2.13, "host_atoms_that_moved_over_0.3_bonds": 1, "Lowdin_charge_e": 0.38, "moment_added_to_the_cell_muB": 2.0, "guest's_Hirshfeld_moment_muB": 1.52, "atoms": ["Mo 0.00 0.00 0.00", "Si -1.45 1.68 -0.93", "Si 1.19 -2.21 0.28", "Si 1.94 1.41 -0.81", "Si -0.35 -0.83 -2.42", "Si -0.05 -1.49 2.23", "Si -1.44 1.64 1.82", "Si 0.10 0.68 3.29", "Si 3.28 0.76 0.98", "Si -2.25 -2.25 1.49", "Si -3.44 -1.47 -0.57", "Si 3.39 -1.58 0.65", "Si -3.63 0.86 -1.05", "Si 2.23 1.55 2.98", "Si -2.36 -2.13 -2.51"]}, "in_the_perfect_crystal": {"nearest_atoms": "4 Si at 2.45 Å", "ang_off_its_site": 0.0, "host_atoms_that_moved_over_0.3_bonds": 0, "Lowdin_charge_e": 0.42, "moment_added_to_the_cell_muB": 2.0, "guest's_Hirshfeld_moment_muB": 1.62, "relaxation_volume_from_the_cell's_pressure_ang3": 5.9, "atoms": ["Mo 0.00 0.00 0.00", "Si 1.16 -0.82 -2.00", "Si 1.16 -0.82 2.00", "Si 0.00 2.45 0.00", "Si -2.31 -0.82 0.00", "Si -0.01 0.00 3.87", "Si -0.01 0.00 -3.87", "Si -1.12 3.16 1.94", "Si 2.24 3.16 0.00", "Si -3.35 0.00 1.94", "Si -1.12 3.16 -1.94", "Si -3.35 0.00 -1.94", "Si 3.36 0.00 1.93", "Si -2.23 -3.17 0.00", "Si 1.12 -3.17 1.93", "Si 3.36 0.00 -1.93", "Si 1.12 -3.17 -1.93"]}}, "run_times": ["r²SCAN relaxation of the host alone in the dipole's cell, with a search for lower electronic states, in our DFT code (576 atoms): 301 s on 32 vCPUs (AMD EPYC).", "a search of a defect's sites and shapes, with the learned potential PET-MAD, 2 runs (576 atoms): 220 to 286 s each on 16 vCPUs (AMD EPYC, Intel Xeon).", "r²SCAN relaxation of the defect in the dipole's cell, with a search for lower electronic states, in our DFT code, 20 runs (576 atoms): 48 to 132 s each on one H100.", "relaxations with a learned potential, and not DFT, 9 runs (576 atoms): 3 to 14 s each on one shared H100.", "r²SCAN relaxation of the host after the guest has left, in the dipole's cell, with a search for lower electronic states, in our DFT code, 6 runs (576 atoms): 28 to 30 s each on one H100.", "HSE06 single point of the defect in the dipole's cell, with a search for lower electronic states, in our DFT code, 3 runs (576 atoms): 69 to 101 s each on one H100.", "HSE06 single point of the host alone in the dipole's cell, with a search for lower electronic states, in our DFT code (576 atoms): 44 s on one H200.", "r²SCAN relaxation of carriers that the clean core traps, in the dipole's cell, with a search for lower electronic states, in our DFT code, 2 runs (576 atoms): 362 to 719 s each on 32 vCPUs (AMD EPYC).", "dielectric-dependent r²SCAN hybrid single point of the defect in the dipole's cell, with a search for lower electronic states, in our DFT code (576 atoms): 130 s on one H100.", "dielectric-dependent r²SCAN hybrid single point of the host alone in the dipole's cell, with a search for lower electronic states, in our DFT code (576 atoms): 59 s on one H200.", "r²SCAN relaxation of the host alone in the perfect supercell, with a search for lower electronic states, in our DFT code (576 atoms): 321 s on 32 vCPUs (AMD EPYC).", "r²SCAN relaxation of the defect in the perfect supercell, with a search for lower electronic states, in our DFT code, 10 runs (576 atoms): 45 to 140 s each on one H100.", "HSE06 single point of the defect in the perfect supercell, with a search for lower electronic states, in our DFT code, 3 runs (576 atoms): 148 to 466 s each on one H100.", "HSE06 single point of the host alone in the perfect supercell, with a search for lower electronic states, in our DFT code (576 atoms): 47 s on one H100.", "dielectric-dependent r²SCAN hybrid single point of the defect in the perfect supercell, with a search for lower electronic states, in our DFT code (576 atoms): 80 s on one H100.", "dielectric-dependent r²SCAN hybrid single point of the host alone in the perfect supercell, with a search for lower electronic states, in our DFT code (576 atoms): 56 s on one H200."]}